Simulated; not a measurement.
{"formula": "RbSnSbI6", "space_group": "P312", "property": "Mössbauer parameters", "of": {"nucleus": "121Sb"}, "method": {"name": "r²SCAN+rVV10", "program": "dft", "known_error": "In our tests its isomer shifts missed 16 measured ones by 0.5 mm/s on average, and its quadrupole couplings missed 83 measured ones of various elements, three of them Sb's, by 10% in the median."}, "notes": ["The parameters are for atoms at rest. Velocities are for the γ ray of 37.13 keV. The coupling is eQVzz, for the ground level's tabulated quadrupole moment Q of −543 mb (Stone, IAEA, INDC(NDS)-0833, 2021).", "The isomer shift is against InSb, from the density at the nucleus by a straight line that is fitted to the measured shifts of 16 sites. In our tests that line put InSb itself at +0.47 mm/s, and not at zero. How well it ranks similar crystals hasn't been tested.", "Spin–orbit coupling is left out, which can move the gradients at and beside Sn, Sb and I. In our tests it moved some heavy elements' by next to nothing, and Bi's in Bi₂Se₃ by over half.", "The remaining notes are on the crystal's structure and ground state.", "The gap of a halide in r²SCAN+rVV10 is typically 25 to 35% too narrow, by our tests.", "With spin–orbit coupling a gap in r²SCAN+rVV10 is usually too narrow, so it needn't be nearer the real one than the gap without."], "structure": {"cell": {"a": 7.959, "c": 7.62}, "sites": [["Rb", "1a", 0, 0, 0], ["Sn", "1d", "1/3", "2/3", 0.5], ["Sb", "1f", "2/3", "1/3", 0.5], ["I", "6l", 0.3796, 0.0128, 0.7389]], "relaxed_in": "r²SCAN+rVV10", "starting_structure": "a calculated one from the Alexandria database"}, "values": {"sites": {"Sb": {"isomer_shift_mm_per_s": -8.59, "quadrupole_coupling_mm_per_s": 0.0, "Vzz_1e21_V_per_m2": -0.008, "asymmetry": 0, "Vzz_axis": "along c"}}}, "ground_state": {"method": "r²SCAN+rVV10", "program": "dft", "energy_above_hull_meV_per_atom": 49, "magnetic_order": "none"}, "notes_on_the_results": {"notes": ["By Löwdin's projections, Sb's valence shell holds 1.98 s and 2.37 p electrons, of which the p orbital along the axis of Vzz holds 0.79 electrons, and the two across it 0.79 each on average. These counts move charge from anions to cations, so they compare only between sites with like neighbours, and to about 0.03 electron. In our tests an imbalance of under 0.2 electron followed the gradient poorly. In a few test crystals an s electron was worth about −19 mm/s of shift, and a p electron +1."]}, "run_times": {"this_property": ["r²SCAN+rVV10 single point with electric field gradients (9 atoms, 5×5×5 k-mesh): 40 s on 4 vCPUs (Intel Xeon).", "r²SCAN+rVV10 single point (9 atoms, 5×5×5 k-mesh): 59 s on 4 vCPUs (Intel Xeon).", "Together these used 6.6 vCPU-minutes."]}}